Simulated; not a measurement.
{"formula": "MoS2", "space_group": "P6_3/mmc", "property": "point defect", "of": {"defect": "O on S's site"}, "method": {"name": "HSE06 supercell at one k-point, with the atoms held where r²SCAN+rVV10 left them after a search in PBEsol, and corrected for its size", "program": "VASP 6.6.1, with our DFT code for the band gap and the permittivities, and pydefect 0.10.1 for the correction", "known_error": "This sort of defect wasn't checked systematically, but donors' levels deeper than 0.1 eV were 0.3 eV from measured ones on average, and anion vacancies' 0.5 eV."}, "notes": ["VASP then ran HSE06 on one of the defect's structures and on the perfect cell, with the atoms held. Those are the states that were stable in r²SCAN or might become so, and the hybrid hasn't tested any other charge. The valence-band top is the perfect cell's highest level, moved by r²SCAN's step from its k-point to the true top, and the gap of 1.5 eV is HSE06's by our DFT code.", "An electron that might trap itself beside it wasn't sought. Only the nearest neighbours are listed, so longer bonds may be left out."], "caution": "The crystal's structure or ground state is in some doubt; see the notes after the results.", "structure": {"cell": {"a": 3.173, "c": 12.435}, "sites": [["Mo", "2c", "1/3", "2/3", 0.25], ["S", "4f", "1/3", "2/3", 0.6249]], "relaxed_in": "r²SCAN+rVV10", "starting_structure": "a measured one from the Crystallography Open Database"}, "values": {"host_band_gap_eV": 1.47, "stable_charges": [0], "transition_levels": []}, "ground_state": {"method": "r²SCAN+rVV10", "program": "our DFT code", "energy_above_hull_meV_per_atom": 0, "magnetic_order": "none"}, "notes_on_the_results": {"notes": ["Charges from +2 to −2 were calculated, in a supercell of 54 atoms whose images lie 9.5 Å apart. There, at one k-point, VASP relaxed twelve defect structures with PBEsol, and then, with r²SCAN+rVV10, the best at each charge that the defect held. A relaxation stops, often at its first step in the second functional, once it is predicted to gain under 4 meV more in the first or 8 meV in the second, and that gain is counted. One that runs out of steps may have up to 50 meV left. The size correction (after Kumagai and Oba) uses a static permittivity of 5.8 to 14.8 by axis.", "The defect is neutral at every Fermi level, with no level found in the gap. No positive state was found to be stable in the gap. No negative state was found to be stable in the gap.", "Counting from the valence-band top, the study from r²SCAN+rVV10's energies, in the same gap, has no level in the gap.", "At a charge of 0, it has 3 Mo at 2.07 Å, where S had 3 Mo at 2.40 Å, and lies 0.5 Å off the site.", "The remaining notes are on the crystal's structure and ground state.", "At its size, the gap in r²SCAN+rVV10 is typically 20 to 40% too narrow, by our tests, and can be under half the real one."]}, "run_times": {"this_property": ["Our DFT code, r²SCAN single point, 2 runs (6 atoms): 2 s (98 k-points) and 8 s (432 k-points) on 4 vCPUs (Intel Xeon).", "Our DFT code, r²SCAN single point with band energies, 4 runs (6 atoms): from 2 s (98 k-points, bands at 21 k-points) to 5 s (98 k-points, bands at 79 k-points) on 4 vCPUs (Intel Xeon), summing to 11 s.", "Our DFT code, HSE06 single point with band energies (6 atoms, 243 k-points, bands at 2 k-points): 96 s on 16 vCPUs (Intel Xeon).", "Our DFT code, r²SCAN DFPT Γ-point phonons, permittivity and Born charges with their ground state (6 atoms, 243 k-points, 400-point k-mesh for the field's response in a reduced basis): 42 s on 16 vCPUs (AMD EPYC).", "pydefect, finite-size charge corrections, 11 runs: 2 to 3 s each on 4 vCPUs (Intel Xeon), summing to 25 s.", "Its runs, timed or not, include those on the perfect crystal, and the semilocal search for the defect's structures."]}}